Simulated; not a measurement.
{"formula": "NaLi2BP2O8", "space_group": "P-1", "property": "Bader charges", "method": {"name": "r²SCAN, with Bader's analysis of the density", "program": "our DFT code", "known_error": "In our tests on over 100 crystals, our DFT code's and VASP's mean charges of an element differed by 0.01 e in the median, and by about 0.3 e at most, in perchlorates, where our DFT code's match a calculation with all the electrons."}, "notes": ["A Bader charge is not an oxidation state: in a salt it's usually smaller, and in an alloy it also counts how the atoms share the space.", "Our own script averages the atoms' charges, and gives any maximum of the density on a bond between two like atoms of a non-metal or metalloid to those atoms.", "The remaining notes are on the crystal's structure and ground state.", "The gap in r²SCAN is typically 20 to 30% too narrow, by our tests."], "values": {"mean_charges_e": {"Na": 0.9, "Li": 0.91, "B": 2.46, "P": 3.89, "O": -1.62}, "mean_basin_volumes_Å3": {"Na": 8.6, "Li": 3.1, "B": 1.1, "P": 2.8, "O": 15.7}}, "structure": {"cell": {"a": 5.422, "b": 7.381, "c": 7.983, "alpha": 76.73, "beta": 70.82, "gamma": 87.43}, "sites": [["Na", "2i", 0.2458, 0.1185, 0.2435], ["Li", "2i", 0.1905, 0.4984, 0.3575], ["Li", "2i", 0.3563, 0.4683, 0.9038], ["B", "2i", 0.2489, 0.0469, 0.7339], ["P", "2i", 0.1224, 0.7731, 0.0465], ["P", "2i", 0.3543, 0.7502, 0.5542], ["O", "2i", 0.0034, 0.8622, 0.2163], ["O", "2i", 0.0867, 0.2865, 0.0161], ["O", "2i", 0.1437, 0.6243, 0.555], ["O", "2i", 0.2243, 0.9348, 0.6074], ["O", "2i", 0.3001, 0.6213, 0.0961], ["O", "2i", 0.3032, 0.9322, 0.8935], ["O", "2i", 0.4672, 0.1827, 0.649], ["O", "2i", 0.487, 0.3347, 0.3243]], "relaxed_in": "r²SCAN", "starting_structure": "a measured one from the Crystallography Open Database"}, "ground_state": {"method": "r²SCAN", "program": "our DFT code", "energy_above_hull_meV_per_atom": 0, "magnetic_order": "none"}, "run_times": {"this_property": ["Our DFT code, r²SCAN single point with Bader charges (28 atoms, 144 k-points): 24 s on 16 vCPUs (AMD EPYC)."]}}